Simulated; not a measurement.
{"formula": "SiC", "space_group": "P6_3mc", "property": "point defect", "of": {"defect": "P on C's site", "site": ["C", "2a", 0, 0, 0.1874]}, "method": {"name": "DD-RSH-CAM supercell at one k-point, with the atoms relaxed from where r²SCAN left them after a search in PBEsol, and corrected for its size, with r²SCAN's changes of energy in a larger supercell of 184 atoms", "program": "VASP 6.6.1, with our DFT code for the band gap and the permittivities, and pydefect 0.10.1 for the correction", "known_error": "Seventeen donors' levels were 0.19 eV from measured ones on average, but the six deeper than 0.1 eV were 0.4 off and the worst 1.7; those tests had no larger supercell and no relaxation in the hybrid."}, "notes": ["An element's sites are numbered in the order in which the structure lists them.", "The remaining notes are on the crystal's structure and ground state.", "A crystal with this formula and space group has been made, but this one began from another, predicted structure, and needn't have the same arrangement of atoms.", "The gap in r²SCAN is typically 20 to 30% too narrow, by our tests."], "caution": "Some of these results are doubtful; see the notes after them.", "structure": {"cell": {"a": 3.078, "c": 10.076}, "sites": [["Si", "2a", 0, 0, 0], ["Si", "2b", "1/3", "2/3", 0.2501], ["C", "2a", 0, 0, 0.1874], ["C", "2b", "1/3", "2/3", 0.4381]], "relaxed_in": "r²SCAN", "starting_structure": "a calculated one from the Alexandria database"}, "values": {"stable_charges": null, "transition_levels": null}, "ground_state": {"method": "r²SCAN", "program": "our DFT code", "energy_above_hull_meV_per_atom": 0, "magnetic_order": "none"}, "notes_on_the_results": {"notes": ["Charges from +1 to −1 were calculated, in a supercell of 96 atoms whose images lie 10.1 Å apart. There, at one mean-value k-point, away from Γ, VASP relaxed 18 defect structures with PBEsol, and then, with r²SCAN, the best at each charge that the defect held. A relaxation stops, often at its first step in the second functional, once it is predicted to gain under 4 meV more in the first or 8 meV in the second, and that gain is counted. One that runs out of steps may have up to 50 meV left. The size correction (after Kumagai and Oba) uses a static permittivity of 9.8 to 10.4 by axis. Each of two sites of C had its own search through the charges. The numbers here are for the site C1, on which the defect costs least in r²SCAN, to within 0.05 eV, at a charge of +1.", "VASP then relaxed the perfect cell and two of the defect's structures in DD-RSH-CAM, on the same lattice. The perfect cell's atoms hardly moved. The valence-band top is the perfect cell's highest level, moved by r²SCAN's step from its k-point to the true top, and the gap of 3.4 eV is DD-RSH-CAM's by our DFT code. DD-RSH-CAM's share of exact exchange falls from 100% at short range to 15% at long range, which is the inverse of the crystal's electronic permittivity, and is half way between at 0.3 Å.", "With r²SCAN, VASP also relaxed the states that are stable or nearly so in a larger supercell, of 184 atoms whose images lie 13.0 Å apart, and corrected them likewise. That changed their energies by −0.04 eV at +1. DD-RSH-CAM wasn't run in that cell, and its energies at those charges are given the same changes.", "Its levels in DD-RSH-CAM aren't settled, since at a charge of 0 a carrier has a wide orbital, which in so small a cell gains up to 0.3 eV too much by exchange with itself.", "Counting from the valence-band top, the study from r²SCAN's energies, in HSE06's gap of 3.1 eV, has (+1/0) shallow, about 0.049 eV from the conduction-band bottom by a hydrogen-like model.", "These further numbers aren't settled. By DD-RSH-CAM's own states, at +1 and 0, (+1/0) lies 0.11 eV below the conduction-band bottom. The energy of so spread an electron depends on the cell. At its one k-point, the perfect crystal's lowest empty level lies 0.46 eV above the conduction-band bottom, and the electron gains up to 0.27 eV by exchange with itself.", "The remaining notes are on the crystal's structure and ground state.", "Another structure of this formula is level with the crystal within the error of its estimate. The estimate rests on a stored DFT result in VASP's r²SCAN, shifted by a fit to the scale of our DFT code's r²SCAN. Only the shift depends on a structure that a learned potential relaxed."]}, "run_times": {"this_property": ["Our DFT code, r²SCAN DFPT permittivity and Born charges with their ground state (8 atoms, 192 k-points, 192-point k-mesh for the density and further k-points of its own for the field's response): 10 s on 4 vCPUs (AMD EPYC).", "Our DFT code, RPA@r²SCAN dielectric matrix at one q-point with its ground state (8 atoms, 9 k-points, 742 empty bands, 150 eV screening cutoff): 9 s on 4 vCPUs (AMD EPYC).", "Our DFT code, DD-RSH-CAM single point (8 atoms, 192 k-points): 10 s on 16 vCPUs (AMD EPYC).", "Our DFT code, DD-RSH-CAM's screened stand-in single point with band energies (8 atoms, 192 k-points, bands at 2 k-points): 21 s on 16 vCPUs (AMD EPYC).", "Our DFT code, r²SCAN single point (8 atoms, 192 k-points): 10 s on 4 vCPUs (Intel Xeon).", "Our DFT code, HSE06 single point with band energies (8 atoms, 192 k-points, bands at 2 k-points): 10 s on 16 vCPUs (Intel Xeon).", "Our DFT code, r²SCAN single point with band energies (8 atoms, 300 k-points, bands at 4 k-points): 7 s on 4 vCPUs (Intel Xeon).", "Our DFT code, r²SCAN DFPT Γ-point phonons, permittivity and Born charges with their ground state (8 atoms, 192 k-points, 192-point k-mesh for the density and further k-points of its own for the field's response): 13 s on 16 vCPUs (Intel Xeon).", "pydefect, finite-size charge corrections, 18 runs: 2 to 4 s each on 4 vCPUs (AMD EPYC), summing to 48 s.", "Its runs, timed or not, include those on the perfect crystal, and the semilocal search for the defect's structures."]}}